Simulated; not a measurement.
{"formula": "NaPbCl3", "space_group": "Cmcm", "property": "relaxed structure and formation energy", "method": {"name": "r²SCAN+rVV10", "program": "dft"}, "notes": ["A learned potential took the relaxation's first steps, and DFT finished it. No distortion of lower symmetry was looked for, except any that an order of spins or orbitals brings, so the crystal may be unstable against one.", "The values with spin–orbit coupling rest on a further run, with no atom moved. All the others leave it out. In our tests on four compounds of Pb, formation energies lay 0.12 eV per atom below measured enthalpies on average without the coupling, and 0.03 below with it.", "The hull is built from a list of measured and predicted phases of these elements, in the same method. Most of those were relaxed by a learned potential and then loosely by DFT, which in a few left the potential's cell as it was.", "Without spin–orbit coupling, which lowers free atoms of Tl, Pb, Bi and Po, the cohesive energy is too high.", "A label such as Cl1 counts that element's sites, in the structure's order.", "The formation energy is relative to bcc Na, fcc Pb and Cl₂ molecules.", "Without spin–orbit coupling, the gap in r²SCAN+rVV10 of a halide of Tl or Pb is typically about 10% too narrow.", "With spin–orbit coupling a gap in r²SCAN+rVV10 is usually too narrow, so it needn't be nearer the real one than the gap without."], "values": {"formation_energy_eV_per_atom": -1.667, "energy_above_hull_meV_per_atom": 70, "cohesive_energy_eV_per_atom": 3.3, "band_gap_eV": 3.74, "gap_is_direct": false, "least_direct_gap_eV": 4.0, "density_g_per_cm3": 4.2, "volume_Å3_per_atom": 26.61, "magnetic_order": "none", "formation_energy_with_spin_orbit_eV_per_atom": -1.605, "band_gap_with_spin_orbit_eV": 3.04, "least_direct_gap_with_spin_orbit_eV": 3.3, "dimensions_of_bonding": 3, "is_polar": false, "nearest_neighbours_Å": {"Na–Cl": 2.8, "Pb–Cl": 2.88}, "neighbours": {"Na": "6 Cl (2 at 2.80 and 4 at 2.97 Å) [NaCl₆ trigonal prism]", "Pb": "6 Cl at 2.88 Å [PbCl₆ octahedron, angles 86 to 94°]", "Cl1": "2 Na at 2.80 Å and 2 Pb at 2.88 Å", "Cl2": "2 Pb at 2.88 Å and 2 Na at 2.97 Å"}, "shortest_distances_of_other_pairs_Å": {"Na–Na": 3.98, "Pb–Pb": 3.98}, "lowest_mixture_of_other_formulas": [{"formula": "PbCl2", "space_group": "Pnma", "share_of_atoms": 0.6, "formation_energy_eV_per_atom": -1.464, "structure_is_from": "the Materials Project"}, {"formula": "NaCl", "space_group": "Fm-3m", "share_of_atoms": 0.4, "formation_energy_eV_per_atom": -2.147, "structure_is_from": "the Materials Project"}], "energy_above_that_mixture_meV_per_atom": 70}, "structure": {"cell": {"a": 3.977, "b": 13.067, "c": 10.241}, "sites": [["Na", "4c", 0, 0.2482, 0.25], ["Pb", "4a", 0, 0, 0], ["Cl", "4c", 0, 0.8988, 0.25], ["Cl", "8f", 0, 0.3525, 0.5768]], "relaxed_in": "r²SCAN+rVV10", "before_relaxation": {"source": "a guess, made by putting other elements into another crystal's structure, and relaxing or resizing it with learned potentials", "space_group": "Cmcm", "cell": {"a": 4.045, "b": 13.282, "c": 10.234}, "sites": [["Na", "4c", 0, 0.2504, 0.25], ["Pb", "4a", 0, 0, 0], ["Cl", "4c", 0, 0.8972, 0.25], ["Cl", "8f", 0, 0.3551, 0.5747]]}}, "notes_on_the_results": {"notes": ["Through its 6 Cl, Na shares faces with 2 Na, edges with 2 Pb, and corners with 8 Pb. Through its 6 Cl, Pb shares edges with 2 Na and 2 Pb, and corners with 8 Na and 2 Pb (Pb–Cl–Pb 125°).", "Another structure of this formula, one from OQMD in space group R3c, lies 28 meV per atom below the crystal. That structure has a formation energy of −1.695 eV per atom and 27.8 Å³ per atom, and is listed with 10 atoms in its primitive cell. On its own mesh of k-points, that structure's gap is 4.1 eV in r²SCAN+rVV10.", "The relaxed crystal is itself among the listed phases, one built by analogy with a form of RbPbCl₃.", "No moments survive from a start with parallel spins.", "The band gap is indirect, from a point near k = (0.2, 0, 0) to the zone-boundary point k = (0, 1, 0). The least direct gap lies at the zone-boundary point k = (0, 1, 0). Here k is in the reciprocal axes of the conventional cell."], "on_the_method": {"known_error": "On compounds with a large volume per atom in our tests, it missed measured formation enthalpies by 0.06 eV per atom and volumes by 1.7% on average. Its competing phases and elements may have used any of our builds. Put on one zero, their energies agreed within 0.13 meV per atom in nine of ten, but about one magnetic run in fifty ended in another state."}}, "run_times": {"relaxation_and_ground_state": ["The learned potential PET-MAD, first guess at the structure, which DFT may not use (10 atoms): 8 s on 4 vCPUs (Intel Xeon).", "r²SCAN+rVV10 single point, 3 runs (10 atoms): from 6 s (24 k-points) to 13 s (48 k-points, spin-polarised) on 4 vCPUs (Intel Xeon), summing to 31 s.", "r²SCAN+rVV10 relaxation (10 atoms, 48 k-points, 6 steps): 14 s on 4 vCPUs (Intel Xeon).", "r²SCAN+rVV10 single point with band energies (10 atoms, 48 k-points, bands at 51 k-points): 6 s on 16 vCPUs (Intel Xeon).", "r²SCAN+rVV10 single point with band energies (10 atoms, 48 k-points, bands at 21 k-points): 13 s on 4 vCPUs (Intel Xeon).", "r²SCAN+rVV10+SOC single point with band energies, 2 runs (10 atoms, 24 k-points): 7 s (bands at 11 k-points) and 8 s (with a search for the band edges over many further k-points) on 16 vCPUs (Intel Xeon).", "Together these used 10 vCPU-minutes."]}}